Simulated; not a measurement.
{"formula": "La2Au4Ga3Al", "space_group": "P-4m2", "property": "optical response and colour of a metal", "method": {"name": "r²SCAN", "program": "dft", "known_error": "In our tests on 21 metals, its reflectance near 633 nm missed the measured one by 4 percentage points in the median, but by 19 to 28 in copper, TiN and AuAl₂, and in an earlier test by 38 in VN."}, "notes": ["The spectrum is that of independent particles, without local fields or spin–orbit coupling. The free electrons' damping isn't calculated, but taken as 0.1 eV. The transitions between bands are smeared by 0.1 eV, and their lifetimes, which would smooth peaks and dips, are left out.", "A reflectance is a flat surface's at normal incidence, and the colour is that of its mirror reflection in daylight. They and ε are means over polarisations. The film is free-standing and has that mean ε, and the sunlight is AM1.5G. The sphere is far smaller than the wavelength, and a value for a range is a mean over photon energy.", "r²SCAN puts the filled d bands of Au too high, so any transitions from them begin too low, in a true metal by some tenths of an eV. r²SCAN misplaces the f levels of La, so the transitions from or to them are unreliable.", "The lowest plasmon is taken as the first energy at which ε₁ rises through zero with an ε₂ under 2, or under 5 if that zero is sharp. The strongest peak of energy loss can lie far higher. Over 8 eV ε₁ often grazes zero, so the plasmon can be many eV wide, and another zero could have counted. Its energy hasn't been tested against measurement."], "values": {"unscreened_plasma_energy_of_free_electrons_eV": 4.94, "least_unscreened_plasma_energy_over_polarisations_eV": 4.16, "polarisation_of_plasmon_and_onset": "across c", "lowest_plasmon_eV": 11.59, "interband_onset_eV": null, "reflectance_percent": {"450 nm": 48, "550 nm": 57, "633 nm": 55, "650 nm": 55}, "permittivity_at_633_nm": {"ε1": -2.6, "ε2": 18}, "interband_ε2": {"0.5 eV": 68, "0.75 eV": 33, "1 eV": 27, "1.25 eV": 22, "1.5 eV": 17, "2 eV": 17, "3 eV": 8.2, "5 eV": 8.0}, "plasmonic_quality_−ε1/ε2_at_633_nm": 0.15, "colour_CIELAB": {"L*": 80, "a*": -5, "b*": 7, "C*": 9}, "sunlight_absorbed_by_an_opaque_piece_percent": 39, "daylight_through_a_10_nm_film_percent": 27, "width_of_hyperbolic_range_eV": 0.0, "absorption_of_a_small_sphere_in_water_um2_per_um3": {"400 to 700 nm": 22, "700 to 1350 nm": 6.3}, "mean_interband_ε2_from_800_to_2500_nm": 30}, "structure": {"cell": {"a": 4.445, "c": 10.531}, "sites": [["La", "2g", 0, 0.5, 0.2476], ["Au", "1a", 0, 0, 0], ["Au", "1b", 0.5, 0.5, 0], ["Au", "2g", 0, 0.5, 0.6274], ["Ga", "1c", 0.5, 0.5, 0.5], ["Ga", "2g", 0, 0.5, 0.8681], ["Al", "1d", 0, 0, 0.5]], "relaxed_in": "r²SCAN", "starting_structure": "a calculated one from the Alexandria database"}, "ground_state": {"method": "r²SCAN", "program": "dft", "energy_above_hull_meV_per_atom": 3, "magnetic_order": "none"}, "notes_on_the_results": {"notes": ["The free electrons' plasma energy is 4.94 eV (5.3 across c and 4.2 along c). The plasmon is given for light polarised across c, where the crystal conducts best. That polarisation's ε₁ first rises through zero at 1.70 eV, but with an ε₂ of 18 that is too damped to count as a plasmon. The lowest zero that is sharp, or has little loss, is the plasmon at 11.59 eV.", "For light polarised across c, the ε₂ of the transitions between bands is already over 1 at 0.3 eV, the lowest energy that is looked at, so no onset is given. A clear window, in which it stays under 1 just above the plasmon, is looked for only where the plasmon lies under 5 eV.", "At 633 nm, depending on the polarisation, it reflects 57% across c and 51% along c, a contrast of 5 points by the unrounded values.", "The absorption of a small sphere of it in water has no strong, clear peak between 0.5 and 5 eV, but rises to 67 μm² per μm³ by 5 eV. The sphere's plasmon needs ε₁ near −3.5 and a small ε₂.", "From 4.20 eV to 4.90 eV, ε₁ is negative for one polarisation and positive for another, and that is the widest of several such stretches. But to count as hyperbolic it has to be larger in size than ε₂ in both, and no such range is 0.05 eV wide. Within that stretch it comes nearest at 4.68 eV, where ε is −3.1 + 8.4i across c and 1.5 + 8.9i along c."]}, "run_times": {"this_property": ["r²SCAN single point with independent-particle optics (10 atoms, 294 k-points, 147-point k-mesh for the optics, 157 bands, k·p interpolation between the k-points): 94 s on 4 vCPUs (AMD EPYC)."]}}